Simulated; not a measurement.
{"formula": "LaRuGe3", "space_group": "I4mm", "property": "optical response and colour of a metal", "method": {"name": "r²SCAN", "program": "dft", "known_error": "In our tests on 21 metals, its reflectance near 633 nm missed the measured one by 4 percentage points in the median, but by 19 to 28 in copper, TiN and AuAl₂, and in an earlier test by 38 in VN."}, "notes": ["The spectrum is that of independent particles, without local fields or spin–orbit coupling. The free electrons' damping isn't calculated, but taken as 0.1 eV. The transitions between bands are smeared by 0.1 eV, and their lifetimes, which would smooth peaks and dips, are left out.", "A reflectance is a flat surface's at normal incidence, and the colour is that of its mirror reflection in daylight. They and ε are means over polarisations. The film is free-standing and has that mean ε, and the sunlight is AM1.5G. The sphere is far smaller than the wavelength, and a value for a range is a mean over photon energy.", "r²SCAN misplaces the f levels of La, so the transitions from or to them are unreliable.", "The lowest plasmon is taken as the first energy at which ε₁ rises through zero with an ε₂ under 2, or under 5 if that zero is sharp. The strongest peak of energy loss can lie far higher. Over 8 eV ε₁ often grazes zero, so the plasmon can be many eV wide, and another zero could have counted. Its energy hasn't been tested against measurement."], "caution": "The crystal's structure or ground state is in some doubt; see the notes after the results.", "structure": {"cell": {"a": 4.431, "c": 10.153}, "sites": [["La", "2a", 0, 0, 0], ["Ru", "2a", 0, 0, 0.3395], ["Ge", "2a", 0, 0, 0.5731], ["Ge", "4b", 0, 0.5, 0.2393]], "relaxed_in": "r²SCAN", "starting_structure": "a calculated one from the Materials Project"}, "values": {"unscreened_plasma_energy_of_free_electrons_eV": 3.96, "least_unscreened_plasma_energy_over_polarisations_eV": 3.46, "polarisation_of_plasmon_and_onset": "along c", "lowest_plasmon_eV": 15.55, "interband_onset_eV": null, "reflectance_percent": {"450 nm": 50, "550 nm": 52, "633 nm": 57, "650 nm": 58}, "permittivity_at_633_nm": {"ε1": -0.45, "ε2": 24}, "interband_ε2": {"0.5 eV": 15, "0.75 eV": 21, "1 eV": 37, "1.25 eV": 23, "1.5 eV": 30, "2 eV": 23, "3 eV": 14, "5 eV": 11}, "plasmonic_quality_−ε1/ε2_at_633_nm": 0.02, "colour_CIELAB": {"L*": 78, "a*": 2, "b*": 3, "C*": 3}, "sunlight_absorbed_by_an_opaque_piece_percent": 45, "daylight_through_a_10_nm_film_percent": 22, "width_of_hyperbolic_range_eV": 0.0, "absorption_of_a_small_sphere_in_water_um2_per_um3": {"400 to 700 nm": 14, "700 to 1350 nm": 4.4}, "mean_interband_ε2_from_800_to_2500_nm": 26}, "ground_state": {"method": "r²SCAN", "program": "dft", "energy_above_hull_meV_per_atom": 0, "magnetic_order": "none"}, "notes_on_the_results": {"notes": ["The free electrons' plasma energy is 3.96 eV (3.5 across c and 4.8 along c). The plasmon is given for light polarised along c, where the crystal conducts best. That polarisation's ε₁ first rises through zero at 0.73 eV, but with an ε₂ of 33 that is too damped to count as a plasmon. The lowest zero that is sharp, or has little loss, is the plasmon at 15.55 eV.", "Up to 8 eV, the mean ε₂ of the transitions between bands has local peaks of 37 at 1.0 eV and 30 at 1.5 eV. For light polarised along c, the ε₂ of the transitions between bands is already over 1 at 0.3 eV, the lowest energy that is looked at, so no onset is given. A clear window, in which it stays under 1 just above the plasmon, is looked for only where the plasmon lies under 5 eV.", "At 633 nm, by axis, ε is −3.4 + 26i across c and 5.5 + 20i along c. Depending on the polarisation, it reflects 60% across c and 50% along c, a contrast of 10 points.", "The absorption of a small sphere of it in water has no strong, clear peak between 0.5 and 5 eV, but rises to 46 μm² per μm³ by 5 eV. The sphere's plasmon needs ε₁ near −3.5 and a small ε₂.", "From 0.91 eV to 1.48 eV, ε₁ is negative for one polarisation and positive for another, and that is the widest of several such stretches. But to count as hyperbolic it has to be larger in size than ε₂ in both, and no such range is 0.05 eV wide. Within that stretch it comes nearest at 1.24 eV, where ε is 21 + 26i across c and −13 + 21i along c.", "The remaining notes are on the crystal's structure and ground state.", "Learned potentials relaxed some other structures of this formula and put them higher, and DFT didn't calculate them, so one may still be lower."]}, "run_times": {"this_property": ["r²SCAN single point with independent-particle optics (5 atoms, 600 k-points, 47 empty bands): 6.6 min on 4 vCPUs (Intel Xeon)."]}}